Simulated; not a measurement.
{"formula": "La5AuSn2", "space_group": "Pbam", "property": "plasma frequency and Fermi velocity", "method": {"name": "r²SCAN", "program": "The DFT code and BoltzTraP2 26.3.1", "known_error": "In our tests on 28 metals, its plasma frequencies missed the measured ones by 13% in the median and were mostly too high, most of all in the magnets Fe and FeSn, at 1.7 and 2.6 times the measured."}, "notes": ["BoltzTraP2 interpolated the bands from 189 irreducible k-points. The sums over the Fermi surface are at 300 K, without spin–orbit coupling. The plasma frequency is Drude's, unscreened. All electrons are taken to have one mean free path λ, which isn't calculated. Correlations that make electrons heavier are left out."], "caution": "The crystal's structure or ground state is in some doubt; see the notes after the results.", "values": {"plasma_frequency_eV": 1.53, "rms_fermi_velocity_1e5_m_per_s": 2.26, "resistivity_times_mean_free_path_1e-16_ohm_m2": 51.3, "lowest_plasma_frequency_eV": 1.27, "highest_plasma_frequency_eV": 1.92, "resistivity_times_mean_free_path_along_best_axis_1e-16_ohm_m2": 36.4, "resistivity_times_mean_free_path_along_worst_axis_1e-16_ohm_m2": 66.8}, "structure": {"cell": {"a": 8.362, "b": 13.019, "c": 4.881}, "sites": [["La", "2a", 0, 0, 0], ["La", "4g", 0.1579, 0.2837, 0], ["La", "4h", 0.1873, 0.5655, 0.5], ["Au", "2c", 0, 0.5, 0], ["Sn", "4h", 0.0689, 0.8292, 0.5]], "relaxed_in": "r²SCAN", "starting_structure": "a calculated one from the Alexandria database"}, "ground_state": {"method": "r²SCAN", "program": "dft", "energy_above_hull_meV_per_atom": 12, "magnetic_order": "none"}, "notes_on_the_results": {"notes": ["The plasma frequency is 1.92 eV along c, 1.32 along b and 1.27 along a, with a root mean square of 1.53. On their own k-mesh, these sums have 0.58 states per eV and atom at the Fermi level.", "The resistivity times λ is 36.4 × 10⁻¹⁶ Ω m² along c, 62.3 along b and 66.8 along a, with a harmonic mean of 51.3.", "The remaining notes are on the crystal's structure and ground state.", "The crystal lies 12 meV per atom above another structure of this formula, one built by analogy with a form of La₅CoSn₂, in space group Pnma."]}, "run_times": {"this_property": ["r²SCAN single point with band energies, 5 runs (16 atoms, 96 k-points): from 18 s (bands at 36 k-points) to 74 s (bands at 320 k-points) on 16 vCPUs (AMD EPYC), summing to 4.2 min.", "BoltzTraP2, band interpolation and Boltzmann transport, 3 runs (16 atoms, 12 bands): from 4 s (36 irreducible k-points) to 6 s (84 irreducible k-points) on 4 vCPUs (AMD EPYC), summing to 14 s.", "Together these used 68 vCPU-minutes."]}}